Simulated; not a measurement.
{"formula": "W3Se4S2", "space_group": "P-6m2", "property": "spin–orbit splittings at the band edges", "method": {"name": "r²SCAN with spin–orbit coupling", "program": "dft", "known_error": "In our tests on 11 semiconductors with no atom heavier than tellurium, r²SCAN's split-off energies were typically 5% under the measured ones (in Carrier and Wei, arXiv:cond-mat/0403409), while its gaps are usually too narrow, and its spin splittings have had only one test against measurement (Sakano et al., arXiv:1205.3005)."}, "notes": ["The bands, and so the gap, were made self-consistent with spin–orbit coupling, with no atom moved.", "The remaining notes are on the crystal's structure and ground state.", "With spin–orbit coupling a gap in r²SCAN+rVV10 is usually too narrow, so it needn't be nearer the real one than the gap without."], "caution": "The crystal's structure or ground state is in some doubt; see the notes after the results.", "structure": {"cell": {"a": 3.253, "c": 20.001}, "sites": [["W", "1a", 0, 0, 0], ["W", "2h", "1/3", "2/3", 0.3197], ["Se", "2g", 0, 0, 0.2356], ["Se", "2g", 0, 0, 0.4038], ["S", "2h", "1/3", "2/3", 0.0768]], "relaxed_in": "r²SCAN+rVV10", "starting_structure": "a calculated one from the Alexandria database"}, "values": {"r²SCAN_gap_without_the_coupling_eV": 0.75, "r²SCAN_gap_with_the_coupling_eV": 0.6, "valence_top_at": "H", "conduction_bottom_at": "H", "valence_spin_splitting_meV": 460, "conduction_spin_splitting_meV": 19}, "ground_state": {"method": "r²SCAN+rVV10", "program": "dft", "energy_above_hull_meV_per_atom": 21, "magnetic_order": "none"}, "notes_on_the_results": {"notes": ["Without the coupling, neither edge is a threefold level that lies clear of the other bands, so no split-off energy is given.", "Spins at the valence edge: the next level's spin isn't opposed to the edge's. The edge and the nearest level with an opposed spin lie 457 meV apart, with their spins along [0 0 1]. The edge is a valley away from the k-points at which time reversal makes them meet, so it has no linear coefficient.", "Spins at the conduction edge: the band's two branches lie 19 meV apart, with their spins along [0 0 1]. The edge is a valley away from the k-points at which time reversal makes them meet, so it has no linear coefficient.", "The remaining notes are on the crystal's structure and ground state.", "At its size, the gap in r²SCAN+rVV10 is typically 20 to 40% too narrow, by our tests, and can be under half the real one."]}, "run_times": {"this_property": ["r²SCAN single point, 2 runs (9 atoms): 12 s (98 k-points) and 19 s (288 k-points) on 4 vCPUs (AMD EPYC).", "r²SCAN single point with band energies, 3 runs (9 atoms, 200 k-points): from 18 s (bands at 6 k-points) to 24 s (bands at 79 k-points) on 4 vCPUs (AMD EPYC), summing to 65 s.", "r²SCAN+SOC single point with band energies (9 atoms, 128 k-points, with a search for the band edges over many further k-points): 25 s on 16 vCPUs (AMD EPYC).", "Together these used 13 vCPU-minutes."]}}